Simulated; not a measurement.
{"formula": "Y4O4S3", "space_group": "Amm2", "property": "phonon spectrum", "method": {"name": "harmonic phonons by finite displacements in r²SCAN", "program": "The DFT code for the forces and phonopy 4.13 for the interpolation, with our own scripts for the force constants and sums", "known_error": "In our tests of r²SCAN on insulators without moments, the highest optical frequency at Γ, without any longitudinal shift, was typically 1.3% from the measured one (91 crystals) and the entropy at 298 K 1.2% (62), with nine in ten within about 6 and 4%, but one soft polar mode was 30% too low."}, "notes": ["The force constants are from frozen waves at 6 distinct wavevectors, on a superlattice that is at least 7 Å across.", "The LO–TO splitting is from Born charges and ε∞ found by perturbation theory with r²SCAN.", "The optical frequencies at Γ are without the shift of the longitudinal modes.", "On a superlattice under 10 Å across the displacements may be off by 5% or more, since it has few of the long waves on which they rest.", "The sums over the modes are given whether or not the crystal survives to each temperature, and leave out anharmonicity and thermal expansion.", "An instability between the calculated wavevectors could be missed, as could a weak one to a uniform strain.", "The Debye temperature is that of a Debye spectrum with the same mean frequency, and can lie far from the usual one, which rests on the sound waves.", "The dispersion's lines are in the reciprocal axes of the conventional cell, and run from Γ up to the wave that doubles the primitive cell. A point with * is interpolated, which is least sure for the lowest branches, and can make a real mode imaginary. At ζ = 0 the longitudinal modes have their shift for that direction. On a superlattice under 10 Å across, a low mode with * can be off by half or more, as one was in our test of HfVGe.", "Wavevectors q are in the reciprocal axes of the conventional cell.", "The remaining notes are on the crystal's structure and ground state.", "The gap in r²SCAN is typically 20 to 30% too narrow, by our tests."], "values": {"has_imaginary_modes": false, "highest_frequency_cm-1": 613, "optical_frequencies_at_gamma_cm-1": [92, 102, 123, 124, 131, 146, 163, 171, 176, 196, 199, 215, 223, 231, 246, 262, 265, 353, 355, 366, 383, 384, 416, 428, 442, 477, 510, 523, 536, 564], "highest_longitudinal_frequency_at_gamma_cm-1": 572, "frequencies_at_zone_boundary_cm-1": {"q = (0, 0, 1)": [43, 64, 82, 114, 114, 118, 128, 131, 132, 151, 173, 175, 186, 198, 214, 216, 247, 255, 259, 299, 355, 359, 368, 383, 395, 423, 428, 443, 506, 525, 535, 551, 572], "q = (1/2, 0, 0)": [50, 66, 69, 70, 117, 119, 130, 143, 159, 162, 163, 182, 214, 214, 215, 220, 222, 235, 240, 269, 349, 363, 378, 400, 406, 423, 447, 461, 504, 521, 530, 550, 555], "q = (0, 1/2, 1/2)": [55, 117, 131, 134, 138, 156, 158, 169, 171, 190, 193, 212, 218, 221, 240, 249, 262, 269, 276, 277, 316, 341, 342, 358, 393, 408, 409, 434, 467, 500, 525, 578, 613], "q = (1/2, 0, 1)": [95, 96, 98, 100, 103, 114, 120, 126, 142, 159, 174, 185, 196, 207, 213, 220, 221, 248, 260, 268, 349, 364, 380, 400, 406, 456, 459, 461, 481, 486, 523, 551, 559], "q = (1/2, 1/2, 1/2)": [115, 118, 128, 134, 141, 158, 158, 168, 174, 189, 194, 212, 218, 220, 240, 250, 256, 263, 268, 278, 343, 350, 361, 367, 368, 397, 403, 412, 414, 542, 560, 566, 605]}, "dispersion_cm-1": {"(ζ, 0, 0)": {"ζ = 0": [0, 0, 0, 102, 110, 124, 125, 131, 146, 163, 171, 178, 196, 205, 215, 223, 239, 246, 262, 265, 353, 366, 369, 384, 416, 428, 442, 477, 481, 517, 523, 537, 564], "ζ = 1/4*": [25, 38, 64, 92, 95, 127, 131, 140, 150, 163, 169, 179, 204, 206, 214, 222, 232, 240, 252, 269, 351, 365, 371, 396, 413, 417, 454, 463, 493, 522, 524, 541, 562], "ζ = 1/2": [50, 66, 69, 70, 117, 119, 130, 143, 159, 162, 163, 182, 214, 214, 215, 220, 222, 235, 240, 269, 349, 363, 378, 400, 406, 423, 447, 461, 504, 521, 530, 550, 555]}, "(0, ζ, 0)": {"ζ = 0": [0, 0, 0, 92, 107, 123, 124, 131, 155, 171, 176, 196, 196, 199, 215, 223, 231, 246, 262, 265, 353, 355, 383, 384, 416, 428, 438, 477, 504, 510, 536, 555, 564], "ζ = 1/2*": [55, 116, 132, 133, 139, 155, 158, 169, 171, 190, 193, 212, 219, 222, 241, 249, 260, 269, 276, 277, 316, 341, 342, 358, 394, 408, 409, 434, 467, 500, 525, 578, 613], "ζ = 1": [43, 64, 82, 114, 114, 118, 128, 131, 132, 151, 173, 175, 186, 198, 214, 216, 247, 255, 259, 299, 355, 359, 368, 383, 395, 423, 428, 443, 506, 525, 535, 551, 572]}, "(0, 0, ζ)": {"ζ = 0": [0, 0, 0, 92, 102, 123, 125, 131, 146, 163, 171, 176, 199, 207, 215, 231, 244, 261, 265, 274, 354, 355, 366, 383, 390, 417, 428, 442, 510, 523, 536, 563, 572], "ζ = 1/2*": [29, 42, 78, 88, 109, 118, 122, 131, 138, 158, 174, 174, 199, 205, 215, 229, 237, 252, 264, 292, 355, 357, 367, 383, 392, 420, 428, 443, 508, 524, 536, 557, 572], "ζ = 1": [43, 64, 82, 114, 114, 118, 128, 131, 132, 151, 173, 175, 186, 198, 214, 216, 247, 255, 259, 299, 355, 359, 368, 383, 395, 423, 428, 443, 506, 525, 535, 551, 572]}}, "density_of_states": {"bin_width_cm-1": 40, "percent_of_modes": [0, 3, 9, 10, 13, 12, 13, 0, 7, 7, 8, 3, 4, 6, 3, 1]}, "mean_frequency_cm-1": 284, "mean_frequency_by_element_cm-1": {"Y": 185, "O": 430, "S": 221}, "debye_temperature_of_the_mean_frequency_K": 545, "widest_gap_cm-1": 17, "branch_groups": [{"branches": 20, "range_cm-1": [0, 299], "kinetic_energy_percent": {"Y": 57, "S": 39}}, {"branches": 13, "range_cm-1": [316, 613], "kinetic_energy_percent": {"O": 87}}], "zero_point_energy_meV_per_atom": 52.8, "vibrational_free_energy_meV_per_atom": {"50 K": 53, "100 K": 51, "200 K": 40, "298 K": 20, "600 K": -79, "1000 K": -268}, "vibrational_entropy_J_per_K_mol_atoms": {"50 K": 1.4, "100 K": 5.8, "200 K": 15.3, "298 K": 23.1, "600 K": 38.9, "1000 K": 51.2}, "isochoric_heat_capacity_J_per_K_mol_atoms": {"50 K": 3.4, "100 K": 9.8, "200 K": 17.6, "298 K": 20.9, "600 K": 23.8, "1000 K": 24.5}, "isochoric_specific_heat_at_298_K_J_per_g_K": 0.446, "mean_on_site_force_constant_N_per_m": {"Y": 217, "O": 186, "S": 108}, "rms_displacement_along_one_axis_at_298_K_Å": {"Y": 0.071, "O": 0.077, "S": 0.096}, "rms_displacement_along_one_axis_at_0_K_Å": {"Y": 0.036, "O": 0.053, "S": 0.054}, "rms_displacement_by_axis_at_298_K_Å": {"Y": {"a": 0.071, "b": 0.066, "c": 0.075}, "O": {"a": 0.072, "b": 0.07, "c": 0.088}, "S": {"a": 0.111, "b": 0.09, "c": 0.084}}}, "structure": {"cell": {"a": 8.155, "b": 3.775, "c": 12.082}, "sites": [["Y", "2a", 0, 0, 0], ["Y", "2b", 0.5, 0, 0.0175], ["Y", "4c", 0.2358, 0, 0.6865], ["O", "2a", 0, 0, 0.5925], ["O", "2b", 0.5, 0, 0.6198], ["O", "4c", 0.2449, 0, 0.0854], ["S", "2a", 0, 0, 0.3172], ["S", "4c", 0.3683, 0, 0.3521]], "relaxed_in": "r²SCAN", "starting_structure": "a calculated one, made by putting other elements into a structure from the Materials Project or the Crystallography Open Database and relaxing it with the learned potential PET-OMat"}, "ground_state": {"method": "r²SCAN", "program": "dft", "energy_above_hull_meV_per_atom": 27, "magnetic_order": "none"}, "notes_on_the_results": {"notes": ["The zone's boundary is listed only where a wave doubles the cell. The softest mode there has 73% of its kinetic energy on Y, 14% on O and 13% on S, and moves the atoms mostly along a."]}, "run_times": {"this_property": ["r²SCAN single point, 54 runs: from 11 s (11 atoms, 128 k-points) to 67 s (22 atoms, 64 k-points) on 4 vCPUs, summing to 28 min.", "r²SCAN single point, 39 runs (22 atoms, 64 k-points): 8 to 25 s each on 16 vCPUs, summing to 8.9 min.", "r²SCAN single point (22 atoms, 64 k-points): 3 s on one H100 GPU.", "r²SCAN DFPT permittivity and Born charges with their ground state (11 atoms, 96 k-points, further k-points of its own for the field's response): 43 s on 4 vCPUs (Intel Xeon 6975P-C).", "phonopy, phonon spectrum and thermal properties from given force constants (11 atoms): 3 s on 4 vCPUs (AMD EPYC).", "phonopy, phonon density of states from given force constants (11 atoms): 2 s on 4 vCPUs (AMD EPYC).", "phonopy, phonon dispersion from given force constants (11 atoms): 2 s on 4 vCPUs (AMD EPYC).", "Together these used 4.3 vCPU-hours and 3 s of an H100."]}}